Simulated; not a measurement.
{"material": "HfO2 with Al on 12.5% of the cation sites and compensating vacancies on 3.12% of the O sites, stress-free", "wanted": "its permittivity, stiffness and piezoelectric constants", "series": ["Fluorite oxides with 4 Al on cation sites and 2 anion vacancies, in a cell of 32 formula units, stress-free: the host changes", "HfO2 with 2n Al on cation sites and n anion vacancies, in a cell of 32 formula units, stress-free: the number n changes", "HfO2 with 4 X on cation sites and 2 anion vacancies, in a cell of 32 formula units, stress-free: the element X changes", "HfO2 with 4 Al on cation sites and 2 anion vacancies, in a cell of 32 formula units, stress-free: the dopants' arrangement changes"], "method": "Plane-wave PAW DFT in our DFT code, at 0 K, in a neutral periodic cell of 32 formula units, Hf28Al4O62, with a smooth cutoff centred at 570 eV (510 in HSE06). Structures were searched with the learned potential PET-MAD, and relaxed on the forces of r²SCAN+rVV10. The cations are in one fixed quasi-random arrangement. Vacancies and guest anions are on the lowest sites that a search of each stress-free phase found. The search for the tetragonal phase leans against forms in which Hf and Zr lose their eighth bond, so such a form can lie lower. The cell's edges are relaxed and its angles held, but for the monoclinic one. Values in r²SCAN, PBEsol, LDA and HSE06 are each relaxed again in that functional, on its own lattice. Gaps are between the last filled and the first empty level on four k-points that include Γ, after a search for lower electronic states. Optical permittivities and Born charges are by perturbation theory, on k-points that our DFT code refines. The ions' harmonic response, the stiffness and the Berry phases are by finite differences on the k-point (¼, ¼, ¼), and in HSE06 on those four points.", "definitions": "Permittivities are relative and at fixed strain, stiffnesses are at fixed field, and piezoelectric constants are the proper ones. All are those of one domain, with no part from moving walls, hopping defects or a change of phase. Axes 1, 2 and 3 are x, y and z, which lie along or near each cell's a, b and c. In the polar phase a is the long axis, and c points along the polarisation as counted from the fluorite structure. The tetragonal phase has a cell like the fluorite's, and its fourfold axis is that of its largest shift, which is usually a. d33f is along c, with the plane across it clamped. A mean is a third of the trace. The effective polar frequency is that at which one vibration with all the Born charges' strength would give the ions' part of the permittivity. The shifts are means along axis 3, for a field or a strain along it, and linearity is tested only there. Coordinations are Hoppe's effective ones.", "known_errors": ["Mean errors of r²SCAN+rVV10 against measurements at room temperature, with marks that were set beforehand: monoclinic and polar fluorites' static permittivity, 17% on 4 values (mark 25%); bulk yttria-stabilised zirconia's static permittivity, 21% on 4 values (mark 20%) and 44% on 1 change with doping, which misses; doped tetragonal and cubic films' static permittivity, 41% on 6 values (mark 25%), which misses; yttria-stabilised zirconia's optical permittivity, 9% on 1 value (mark 10%).", "For HfO2 and its alloys alone, the sizes were off by these amounts: static permittivity −31 to +145% (8 values).", "For ZrO2 and its alloys alone, the sizes were off by these amounts: static permittivity −11 to +27% (6 values); optical permittivity +9% (1 value).", "Laboratories differ by up to about half on these permittivities. Stiffnesses, piezoelectric constants, strained films and uncompensated vacancies weren't checked against measurements.", "Against denser k-meshes, in one or two doped cells, the semilocal permittivities, stiffnesses and e33 moved by 0.2% at most, and the shears' e by under 2%, but the one k-point splits tetragonal HfO2's two equal principal values by up to 6%.", "In 16 polar cells VASP, along our DFT code's patterns of shifts, differed on average by 2.9% in the ions' part of ε33, 3.7% in e33 and 0.6% in C33.", "In 3 doped hafnias, the standard deviation between two or three quasi-random arrangements was 0 to 2% in the monoclinic phase's mean static permittivity, 1 to 5% in the polar one's, 18 to 39% in the tetragonal one's and 7 to 43% in e33.", "In 5 doped zirconias, the standard deviation between two or three quasi-random arrangements was 0 to 1% in the monoclinic phase's mean static permittivity, 1 to 10% in the polar one's, 2 to 7% in the tetragonal one's and 3 to 32% in e33."], "doubts": ["Some of these results are doubtful; see the notes after them."], "phases": {"polar orthorhombic (Pca2₁)": {"mean_static_permittivity": {"r²SCAN+rVV10": 23.3, "r²SCAN": 24.0, "PBEsol": 24.6, "LDA": 22.6, "HSE06": 23.4}, "static_permittivity_11_22_33": {"r²SCAN+rVV10": [18.6, 23.9, 27.4], "r²SCAN": [19.0, 24.3, 28.8], "PBEsol": [19.7, 25.5, 28.7], "LDA": [18.6, 23.6, 25.6], "HSE06": [18.7, 23.4, 28.3]}, "mean_optical_permittivity": {"r²SCAN+rVV10": 4.5, "r²SCAN": 4.46, "PBEsol": 4.88, "LDA": 4.91, "HSE06": 4.2}, "e33_C_per_m2": {"r²SCAN+rVV10": -2.44, "r²SCAN": -2.43, "PBEsol": -2.36, "LDA": -2.09, "HSE06": -2.35}, "e31_C_per_m2": {"r²SCAN+rVV10": -2.36, "r²SCAN": -2.36, "PBEsol": -2.3, "LDA": -1.6, "HSE06": -2.44}, "e32_C_per_m2": {"r²SCAN+rVV10": -1.68, "r²SCAN": -1.32, "PBEsol": -1.7, "LDA": -1.53, "HSE06": -1.14}, "e15_C_per_m2": {"r²SCAN+rVV10": -0.22, "r²SCAN": -0.08, "PBEsol": -0.23, "LDA": -0.08, "HSE06": -0.15}, "e24_C_per_m2": {"r²SCAN+rVV10": 0.46, "r²SCAN": 0.47, "PBEsol": 0.5, "LDA": 0.6, "HSE06": 0.4}, "d33_pm_per_V": {"r²SCAN+rVV10": -5.6, "r²SCAN": -6.8, "PBEsol": -5.5, "LDA": -4.5, "HSE06": -6.7}, "d31_pm_per_V": {"r²SCAN+rVV10": -7.9, "r²SCAN": -9.7, "PBEsol": -8.0, "LDA": -3.7, "HSE06": -11.4}, "d32_pm_per_V": {"r²SCAN+rVV10": -0.8, "r²SCAN": 1.3, "PBEsol": -1.2, "LDA": -1.6, "HSE06": 2.2}, "d15_pm_per_V": {"r²SCAN+rVV10": -4.8, "r²SCAN": -1.6, "PBEsol": -5.4, "LDA": -1.5, "HSE06": -5.6}, "d24_pm_per_V": {"r²SCAN+rVV10": 4.4, "r²SCAN": 3.1, "PBEsol": 5.3, "LDA": 6.6, "HSE06": 2.4}, "d33f_pm_per_V": {"r²SCAN+rVV10": -7.05, "r²SCAN": -7.33, "PBEsol": -7.17, "LDA": -5.83, "HSE06": -6.95}, "C11_C22_C33_GPa": {"r²SCAN+rVV10": [266, 369, 348], "r²SCAN": [248, 372, 339], "PBEsol": [254, 349, 334], "LDA": [305, 372, 363], "HSE06": [224, 374, 339]}, "C23_C13_C12_GPa": {"r²SCAN+rVV10": [117, 61, 107], "r²SCAN": [122, 52, 111], "PBEsol": [112, 62, 101], "LDA": [124, 90, 122], "HSE06": [124, 40, 107]}, "C44_C55_C66_GPa": {"r²SCAN+rVV10": [85, 48, 100], "r²SCAN": [84, 32, 89], "PBEsol": [78, 44, 95], "LDA": [83, 59, 107], "HSE06": [85, 28, 85]}, "Hill_bulk_and_shear_moduli_GPa": {"r²SCAN+rVV10": [167, 87], "r²SCAN": [162, 75], "PBEsol": [161, 81], "LDA": [188, 92], "HSE06": [155, 73]}, "gap_eV": {"r²SCAN+rVV10": 4.35, "r²SCAN": 4.43, "PBEsol": 3.87, "LDA": 3.81, "HSE06": 5.54}, "lattice_constants_A": {"r²SCAN+rVV10": [5.248, 4.973, 5.027], "r²SCAN": [5.278, 4.982, 5.046], "PBEsol": [5.243, 4.976, 5.026], "LDA": [5.182, 4.937, 4.98], "HSE06": [5.283, 4.982, 5.053]}, "what_explains_them_in_r²SCAN+rVV10": {"volume_per_cation_site_A3": 32.8, "density_g_per_cm3": 9.647, "by_element": {"Al": {"coordination": 5.0, "bond_A": 1.887, "bader_charge_e": 2.59, "mean_born_charge_e": 3.28, "shift_against_O_pm_per_MV_per_cm": 0.54, "shift_against_O_pm_per_percent_of_strain": -0.98}, "Hf": {"coordination": 6.3, "bond_A": 2.113, "bader_charge_e": 2.72, "mean_born_charge_e": 5.1, "shift_against_O_pm_per_MV_per_cm": 1.06, "shift_against_O_pm_per_percent_of_strain": -1.66}, "O": {"coordination": 3.1, "bond_A": 2.078, "bader_charge_e": -1.4, "mean_born_charge_e": -2.52}}, "largest_shear_stress_that_the_held_shape_leaves_GPa": 0.9, "anions'_mean_polar_shift_A": 0.199, "vacancies'_and_guest_anions'_sites": [{"what": "anion vacancy", "bonded_sites": ["Al", "Hf", "Hf", "Hf"], "nearest_dopant_A": 2.1, "nearest_vacancy_A": 6.0}, {"what": "anion vacancy", "bonded_sites": ["Al", "Al", "Hf", "Hf"], "nearest_dopant_A": 2.1, "nearest_vacancy_A": 6.0}], "effective_polar_frequency_per_cm": 284, "ions'_part_of_the_permittivity_33": {"linear": 22.9, "between fields of ±1 MV/cm": 23.0}, "with_the_ions_clamped": {"e33_C_per_m2": 0.48, "C33_GPa": 450}, "ions'_part_of_e33_C_per_m2": {"linear": -2.92, "between strains of ±0.5%": -2.95}}}, "tetragonal (P4₂/nmc)": {"mean_static_permittivity": {"r²SCAN+rVV10": 32.1, "r²SCAN": 29.6, "PBEsol": 32.3, "LDA": 26.4, "HSE06": 27.8}, "static_permittivity's_principal_values": {"r²SCAN+rVV10": [19.3, 29.3, 47.7], "r²SCAN": [18.1, 28.7, 42.1], "PBEsol": [19.9, 28.8, 48.3], "LDA": [18.9, 25.2, 35.1], "HSE06": [17.8, 27.2, 38.4]}, "mean_optical_permittivity": {"r²SCAN+rVV10": 4.48, "r²SCAN": 4.44, "PBEsol": 4.85, "LDA": 4.87, "HSE06": 4.19}, "Hill_bulk_and_shear_moduli_GPa": {"r²SCAN+rVV10": [197, 79]}, "gap_eV": {"r²SCAN+rVV10": 4.69, "r²SCAN": 4.77, "PBEsol": 4.13, "LDA": 4.09, "HSE06": 5.93}, "lattice_constants_A": {"r²SCAN+rVV10": [5.174, 5.052, 5.022], "r²SCAN": [5.215, 5.069, 5.021], "PBEsol": [5.166, 5.051, 5.025], "LDA": [5.108, 5.009, 4.986], "HSE06": [5.214, 5.071, 5.023]}, "share_of_Hf_and_Zr_with_eight_bonds_of_those_that_vacancies_allow": {"r²SCAN+rVV10": 0.43, "r²SCAN": 0.38, "PBEsol": 0.43, "LDA": 0.43, "HSE06": 0.38}, "what_explains_them_in_r²SCAN+rVV10": {"volume_per_cation_site_A3": 32.81, "density_g_per_cm3": 9.644, "by_element": {"Al": {"coordination": 4.4, "bond_A": 1.823, "bader_charge_e": 2.58, "mean_born_charge_e": 3.11, "shift_against_O_pm_per_MV_per_cm": 1.53}, "Hf": {"coordination": 6.5, "bond_A": 2.125, "bader_charge_e": 2.73, "mean_born_charge_e": 5.11, "shift_against_O_pm_per_MV_per_cm": 1.15}, "O": {"coordination": 3.1, "bond_A": 2.076, "bader_charge_e": -1.4, "mean_born_charge_e": -2.51}}, "largest_shear_stress_that_the_held_shape_leaves_GPa": 1.6, "anions'_mean_tetragonal_shift_along_a_b_c_A": [0.31, 0.02, 0.04], "vacancies'_and_guest_anions'_sites": [{"what": "anion vacancy", "bonded_sites": ["Al", "Hf", "Hf", "Hf"], "nearest_dopant_A": 2.1, "nearest_vacancy_A": 5.6}, {"what": "anion vacancy", "bonded_sites": ["Al", "Al", "Hf", "Hf"], "nearest_dopant_A": 2.1, "nearest_vacancy_A": 5.6}], "effective_polar_frequency_per_cm": 233, "ions'_part_of_the_permittivity_33": {"linear": 24.8, "between fields of ±1 MV/cm": 27.5}}}, "monoclinic (P2₁/c)": {"mean_static_permittivity": {"r²SCAN+rVV10": 17.2, "r²SCAN": 17.9, "PBEsol": 18.1, "LDA": 17.2, "HSE06": 17.3}, "static_permittivity's_principal_values": {"r²SCAN+rVV10": [14.2, 18.5, 18.9], "r²SCAN": [14.6, 19.4, 19.7], "PBEsol": [14.9, 19.3, 20.0], "LDA": [14.3, 18.3, 19.1], "HSE06": [14.3, 18.5, 19.2]}, "mean_optical_permittivity": {"r²SCAN+rVV10": 4.43, "r²SCAN": 4.4, "PBEsol": 4.79, "LDA": 4.82, "HSE06": 4.13}, "Hill_bulk_and_shear_moduli_GPa": {"r²SCAN+rVV10": [175, 95]}, "gap_eV": {"r²SCAN+rVV10": 4.44, "r²SCAN": 4.46, "PBEsol": 3.87, "LDA": 3.85, "HSE06": 5.54}, "lattice_constants_A": {"r²SCAN+rVV10": [5.202, 5.023, 5.143], "r²SCAN": [5.235, 5.046, 5.146], "PBEsol": [5.214, 5.029, 5.142], "LDA": [5.159, 4.981, 5.103], "HSE06": [5.259, 5.064, 5.132]}, "what_explains_them_in_r²SCAN+rVV10": {"angles_deg": [90.0, 90.0, 98.7], "volume_per_cation_site_A3": 33.21, "density_g_per_cm3": 9.526, "by_element": {"Al": {"coordination": 5.3, "bond_A": 1.923, "bader_charge_e": 2.59, "mean_born_charge_e": 3.37, "shift_against_O_pm_per_MV_per_cm": 0.63}, "Hf": {"coordination": 6.5, "bond_A": 2.113, "bader_charge_e": 2.71, "mean_born_charge_e": 5.04, "shift_against_O_pm_per_MV_per_cm": 0.53}, "O": {"coordination": 3.3, "bond_A": 2.086, "bader_charge_e": -1.39, "mean_born_charge_e": -2.49}}, "largest_shear_stress_that_the_held_shape_leaves_GPa": 2.9, "vacancies'_and_guest_anions'_sites": [{"what": "anion vacancy", "bonded_sites": ["Al", "Hf", "Hf"], "nearest_dopant_A": 2.1, "nearest_vacancy_A": 2.9}, {"what": "anion vacancy", "bonded_sites": ["Al", "Al", "Hf", "Hf"], "nearest_dopant_A": 2.1, "nearest_vacancy_A": 2.9}], "effective_polar_frequency_per_cm": 343, "ions'_part_of_the_permittivity_33": {"linear": 14.0, "between fields of ±1 MV/cm": 14.0}}}}, "changes": {"from": "HfO2, stress-free", "the polar phase's mean static permittivity": {"r²SCAN+rVV10": 2.4, "r²SCAN": 2.4, "PBEsol": 2.3, "LDA": 1.5, "HSE06": 2.6, "methods_agree_on_the_sign": "yes"}, "the polar phase's e33, in C/m²": {"r²SCAN+rVV10": -1.04, "r²SCAN": -1.16, "PBEsol": -1.02, "LDA": -0.62, "HSE06": -1.05, "methods_agree_on_the_sign": "yes"}, "the polar phase's d33 with its plane clamped, in pm/V": {"r²SCAN+rVV10": -3.63, "r²SCAN": -4.23, "PBEsol": -3.75, "LDA": -2.19, "HSE06": -3.84, "methods_agree_on_the_sign": "yes"}, "the tetragonal phase's mean static permittivity": {"r²SCAN+rVV10": -47.5, "r²SCAN": -92.5, "PBEsol": -53.1, "LDA": -29.8, "HSE06": -53.5, "methods_agree_on_the_sign": "yes"}, "the monoclinic phase's mean static permittivity": {"r²SCAN+rVV10": -0.1, "r²SCAN": 0.3, "PBEsol": -0.1, "LDA": -0.3, "HSE06": 0.3, "methods_agree_on_the_sign": "no"}}, "r²SCAN+rVV10_structure_of_the_polar_phase": {"cell_A": [[10.495, 0.0, 0.0], [0.0, 9.946, 0.0], [0.0, 0.0, 10.054]], "fractional_positions": {"Al": "0.9821 0.0168 0.9706; 0.7893 0.4974 0.7338; 0.4377 0.5206 0.5037; 0.5223 0.2331 0.2322", "Hf": "0.9797 0.9924 0.5047; 0.0176 0.7640 0.7631; 0.0299 0.7559 0.2599; 0.9843 0.4917 0.9957; 0.9886 0.4995 0.5001; 0.0180 0.2617 0.7501; 0.0123 0.2487 0.2427; 0.7624 0.9808 0.7559; 0.7477 0.0123 0.2499; 0.7236 0.7324 0.9756; 0.7329 0.7497 0.4973; 0.7704 0.4978 0.2432; 0.7405 0.2508 0.0011; 0.7425 0.2569 0.5197; 0.4934 0.9858 0.9916; 0.4870 0.0028 0.5001; 0.5088 0.7348 0.7343; 0.5193 0.7541 0.2518; 0.4769 0.4777 0.0223; 0.5218 0.2712 0.7556; 0.2699 0.9971 0.7589; 0.2746 0.9954 0.2485; 0.2356 0.7607 0.0061; 0.2334 0.7737 0.5108; 0.2695 0.4919 0.7604; 0.2628 0.4858 0.2587; 0.2333 0.2512 0.0060; 0.2318 0.2557 0.4956", "O": "0.8669 0.8617 0.9001; 0.8847 0.8532 0.6291; 0.8624 0.8572 0.3527; 0.9259 0.5949 0.8225; 0.8204 0.5916 0.5750; 0.9337 0.5938 0.3240; 0.8257 0.5978 0.0767; 0.8583 0.3612 0.8716; 0.9015 0.3632 0.6243; 0.8425 0.3689 0.3806; 0.8837 0.3539 0.1223; 0.9310 0.0938 0.8188; 0.8166 0.0890 0.5849; 0.9162 0.1024 0.3369; 0.8391 0.0727 0.0770; 0.6083 0.8711 0.8648; 0.6365 0.8856 0.6197; 0.6119 0.8991 0.3695; 0.6602 0.8736 0.1197; 0.6814 0.6322 0.8063; 0.5616 0.6413 0.5604; 0.6790 0.6494 0.3277; 0.5725 0.6424 0.0802; 0.6035 0.3687 0.9161; 0.6696 0.3813 0.6611; 0.6238 0.3797 0.1718; 0.6807 0.1390 0.8424; 0.5721 0.1621 0.5850; 0.6656 0.1770 0.3392; 0.5896 0.1309 0.1000; 0.3606 0.8566 0.8771; 0.3877 0.8668 0.6264; 0.3648 0.8621 0.3765; 0.3987 0.8555 0.1243; 0.4296 0.5913 0.8462; 0.3201 0.6147 0.5960; 0.4282 0.5960 0.3332; 0.3138 0.5885 0.0869; 0.3606 0.3546 0.8872; 0.4108 0.3905 0.6400; 0.3569 0.3825 0.4052; 0.3856 0.3367 0.1484; 0.4369 0.0955 0.8273; 0.3212 0.1005 0.5789; 0.4296 0.1100 0.3262; 0.3257 0.0848 0.0679; 0.1086 0.9059 0.8938; 0.1342 0.9011 0.6385; 0.1148 0.8997 0.3864; 0.1451 0.8823 0.1426; 0.1784 0.6619 0.8319; 0.0690 0.6653 0.5810; 0.1786 0.6542 0.3402; 0.0626 0.6616 0.0775; 0.1145 0.3970 0.8749; 0.1487 0.3949 0.6235; 0.1029 0.3862 0.3718; 0.1336 0.3902 0.1248; 0.1841 0.1643 0.8222; 0.0656 0.1582 0.5715; 0.1793 0.1585 0.3171; 0.0684 0.1466 0.0659"}}, "notes_on_the_results": {"doubts": ["Of two searches for the stress-free polar phase, before any neutral vacancy was added, the less distorted cell was kept, which lay 17% of the way to another phase or variant. The other, at 26%, was 27 meV per formula unit lower in r²SCAN+rVV10.", "The polar phase's softest strain has a modulus of 45 GPa in r²SCAN+rVV10, 29 GPa in r²SCAN, 42 GPa in PBEsol, 55 GPa in LDA and 26 GPa in HSE06, so the constants d that involve it are uncertain.", "In every method the tetragonal cell has distorted with the cell's own period, and only 38 to 43% of the Hf and Zr that could have eight bonds keep them. That can halve its permittivity."]}, "run_times": ["one phase's search with PET-MAD, and its r²SCAN+rVV10 relaxations in our DFT code, 3 runs (94 atoms): 1,580 to 2,860 s each on 4 vCPUs (AMD EPYC).", "one phase's search with PET-MAD, and its r²SCAN+rVV10 relaxations in our DFT code, 3 runs (94 atoms): 2,446 to 3,570 s each on 8 vCPUs (AMD EPYC).", "r²SCAN+rVV10 relaxations and responses to fields and strains, for 3 phases, in our DFT code (94 atoms): 3,818 s on 16 vCPUs (AMD EPYC).", "the phases relaxed again in r²SCAN, in our DFT code, with steps from PET-MAD (94 atoms): 241 s on 8 vCPUs (AMD EPYC).", "r²SCAN relaxations and responses to fields and strains, for 3 phases, in our DFT code (94 atoms): 1,856 s on 16 vCPUs (AMD EPYC).", "the phases relaxed again in PBEsol, in our DFT code, with steps from PET-MAD (94 atoms): 103 s on 8 vCPUs (AMD EPYC).", "PBEsol relaxations and responses to fields and strains, for 3 phases, in our DFT code (94 atoms): 1,184 s on 16 vCPUs (AMD EPYC).", "the phases relaxed again in LDA, in our DFT code, with steps from PET-MAD (94 atoms): 222 s on 8 vCPUs (AMD EPYC).", "LDA relaxations and responses to fields and strains, for 3 phases, in our DFT code (94 atoms): 1,252 s on 16 vCPUs (AMD EPYC).", "HSE06 relaxations and responses to fields and strains, for 3 phases, in our DFT code (94 atoms): 455 s on one H200."]}